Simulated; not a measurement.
{"formula": "Nb2WAu", "space_group": "Cmmm", "property": "relaxed structure and formation energy", "method": {"name": "r²SCAN", "program": "our DFT code", "known_error": "On alloys and other crystals with few anions or none in our tests, it missed measured formation enthalpies by 0.05 eV per atom and volumes by 1.5% on average. Its competing phases and elements may have used any of our builds. Put on one zero, their energies agreed within 0.13 meV per atom in nine of ten, but about one magnetic run in fifty ended in another state."}, "notes": ["A learned potential took the relaxation's first steps, and DFT finished it. No distortion of lower symmetry was looked for, except any that an order of spins or orbitals brings, so the crystal may be unstable against one.", "The values with spin–orbit coupling rest on a further run, with no atom moved. All the others leave it out. In our tests on six compounds, our DFT code and VASP differed by 0.01 eV per atom on average in the coupling's effect on the formation energy.", "The hull is built from a list of measured and predicted phases of these elements, in the same method. Most of those were relaxed by a learned potential and then loosely by DFT, which in a few left the potential's cell as it was.", "In our tests the cohesive energies of 22 transition metals missed by 0.4 eV per atom on average, and a compound carries its elements' errors in proportion.", "The states at the Fermi level are averaged over about 0.1 eV.", "The formation energy is relative to bcc Nb, bcc W and fcc Au.", "Our list of phases has no other structure of this formula, so none was compared."], "values": {"formation_energy_eV_per_atom": -0.09, "energy_above_hull_meV_per_atom": 54, "cohesive_energy_eV_per_atom": 6.15, "band_gap_eV": 0.0, "states_at_fermi_level_per_eV_per_atom": 0.59, "unenhanced_sommerfeld_coefficient_mJ_per_K2_per_mol_of_atoms": 1.4, "density_g_per_cm3": 13.75, "volume_Å3_per_atom": 17.11, "magnetic_order": "none", "formation_energy_with_spin_orbit_eV_per_atom": -0.103, "band_gap_with_spin_orbit_eV": 0.0, "states_at_fermi_level_with_spin_orbit_per_eV_per_atom": 0.59, "dimensions_of_bonding": 3, "is_polar": false, "nearest_neighbours_Å": {"Au–Au": 2.77, "Nb–Nb": 2.77, "W–W": 2.77}, "neighbours": {"Nb": "6 Nb (4 at 2.77 and 2 at 3.34 Å), 4 W (2 at 2.83 and 2 at 3.18 Å) and 4 Au (2 at 2.89 and 2 at 3.23 Å)", "W": "6 W (4 at 2.77 and 2 at 3.34 Å) and 8 Nb (4 at 2.83 and 4 at 3.18 Å)", "Au": "4 Au at 2.77 Å and 8 Nb (4 at 2.89 and 4 at 3.23 Å)"}, "lowest_mixture_of_other_formulas": [{"formula": "Nb3Au2", "space_group": "I4/mmm", "share_of_atoms": 0.625, "formation_energy_eV_per_atom": -0.193, "structure_is_from": "the Materials Project"}, {"formula": "NbW3", "space_group": "Fm-3m", "share_of_atoms": 0.25, "formation_energy_eV_per_atom": -0.062, "structure_is_by_analogy": true}, {"formula": "NbW", "space_group": "Fd-3m", "share_of_atoms": 0.125, "formation_energy_eV_per_atom": -0.058, "structure_is_from": "OQMD"}], "energy_above_that_mixture_meV_per_atom": 54}, "structure": {"cell": {"a": 3.335, "b": 4.42, "c": 9.284}, "sites": [["Nb", "4k", 0, 0, 0.2463], ["W", "2b", 0.5, 0, 0], ["Au", "2c", 0.5, 0, 0.5]], "relaxed_in": "r²SCAN", "before_relaxation": {"source": "a calculated one from the Alexandria database", "space_group": "Cmmm", "cell": {"a": 3.339, "b": 4.483, "c": 9.327}, "sites": [["Nb", "4k", 0, 0, 0.2449], ["W", "2b", 0.5, 0, 0], ["Au", "2c", 0.5, 0, 0.5]]}}, "notes_on_the_results": {"notes": ["No lower state came from starting with parallel or opposed spins."]}, "run_times": {"relaxation_and_ground_state": ["The learned potential PET-MAD, first guess at the structure, which DFT may not use (4 atoms): 7 s on 4 vCPUs (AMD EPYC).", "Our DFT code, r²SCAN single point, 11 runs: from 7 s (4 atoms, 128 k-points, spin-polarised) to 32 s (8 atoms, 242 k-points, spin-polarised, light settings) on 4 vCPUs (Intel Xeon), summing to 3.0 min.", "Our DFT code, r²SCAN single point (8 atoms, 288 k-points, spin-polarised, light settings): 6 s on 16 vCPUs (Intel Xeon).", "Our DFT code, r²SCAN relaxation (4 atoms, 588 k-points, 7 steps): 15 s on 4 vCPUs (Intel Xeon).", "Our DFT code, r²SCAN relaxation (4 atoms, 3,200 k-points, 7 steps): 23 s on 16 vCPUs (Intel Xeon).", "Our DFT code, r²SCAN single point with band energies (4 atoms, 648 k-points, bands at 500 k-points): 18 s on 4 vCPUs (Intel Xeon).", "Our DFT code, r²SCAN single point with density of states (4 atoms, 3,087 k-points): 17 s on 16 vCPUs (Intel Xeon).", "Our DFT code, r²SCAN+SOC single point with density of states (4 atoms, 3,087 k-points): 41 s on 16 vCPUs (Intel Xeon).", "Together these used 38 vCPU-minutes."]}}